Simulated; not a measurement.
{"formula": "La2O2Se", "space_group": "P-3m1", "property": "dielectric response", "method": {"name": "r²SCAN perturbation theory, at 0 K", "program": "dft", "known_error": "In our tests against measurements, in r²SCAN, electronic permittivities of main-group and closed-shell compounds were typically 4% too high (65 crystals), and static ones under 20 were 4% off (85, mostly measured at room temperature)."}, "notes": ["The indices and the reflectance, at normal incidence, hold well below the gap and above the vibrations, and the polarisability is by Clausius and Mossotti's relation. A single permittivity is a mean over directions, and the single index and the reflectance follow from the mean electronic permittivity. The principal indices are listed lowest first, and the birefringence is their spread.", "Tensors have x along a and y in the plane of a and b, and a Born tensor is that of the atom at its site's listed position, with a row for each direction of the field.", "The listed frequencies are harmonic, at Γ and transverse, with each degenerate set given once. Stability away from Γ wasn't calculated.", "The remaining notes are on the crystal's structure and ground state.", "The gap in r²SCAN is typically 20 to 30% too narrow, by our tests."], "structure": {"cell": {"a": 4.093, "c": 7.172}, "sites": [["La", "2d", "1/3", "2/3", 0.2885], ["O", "2d", "1/3", "2/3", 0.6236], ["Se", "1a", 0, 0, 0]], "relaxed_in": "r²SCAN", "starting_structure": "a measured one from the Crystallography Open Database"}, "values": {"static_permittivity": 16.1, "electronic_permittivity": 5.16, "ionic_permittivity": 10.9, "refractive_index": 2.27, "principal_refractive_indices": [2.261, 2.261, 2.293], "birefringence": 0.032, "reflectance_below_the_gap": 0.151, "electronic_polarisability_Å3_per_formula_unit": 14.4, "static_permittivity_tensor": [[16.2, 0, 0], [0, 16.2, 0], [0, 0, 15.7]], "electronic_permittivity_tensor": [[5.11, 0, 0], [0, 5.11, 0], [0, 0, 5.26]], "born_charges_e": [{"site": "La", "mean": 4.07, "tensor": [[3.93, 0, 0], [0, 3.93, 0], [0, 0, 4.35]]}, {"site": "O", "mean": -2.91, "tensor": [[-2.83, 0, 0], [0, -2.83, 0], [0, 0, -3.08]]}, {"site": "Se", "mean": -2.31, "tensor": [[-2.2, 0, 0], [0, -2.2, 0], [0, 0, -2.55]]}], "infrared_active_frequencies_cm-1": [128, 157, 274, 390], "permittivity_that_each_adds": [2.55, 2.27, 4.85, 1.22], "other_optical_frequencies_cm-1": [102, 196, 332, 382], "highest_polar_longitudinal_frequency_cm-1": 524}, "ground_state": {"method": "r²SCAN", "program": "dft", "energy_above_hull_meV_per_atom": 0, "magnetic_order": "none"}, "notes_on_the_results": {"notes": ["Of the 10.9 that the ions add to the mean permittivity, 4.85 comes from the vibration at 274 cm⁻¹ (kinetic energy 91% O), 2.55 from that at 128 cm⁻¹ (79% Se and 20% La) and 2.27 from that at 157 cm⁻¹ (75% Se and 24% La). The polar vibrations' mean frequency, weighted by what each adds and taken over inverse squares, is 184 cm⁻¹.", "The lowest optical vibration's kinetic energy is 99% La, and the highest one's 91% O.", "The structure's symmetry forbids piezoelectricity."]}, "run_times": {"this_property": ["r²SCAN DFPT Γ-point phonons, permittivity and Born charges with their ground state (5 atoms, 196 k-points, 196-point k-mesh for the density and further k-points of its own for the field's response): 12 s on 16 vCPUs (AMD EPYC)."]}}